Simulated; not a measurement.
{"material": "amorphous Mg₀.₇Hf₀.₃O₁.₃ on monolayer WS₂", "family": "amorphous insulators on monolayer channels", "design": {"channel": "WS2", "host": "Mg", "guest": "Hf", "share": 0.3, "nitrogen": 0}, "what": "one periodic stack of amorphous Mg₀.₇Hf₀.₃O₁.₃ and monolayer WS₂, with two interfaces", "formula": "Hf17Mg39W12H8O77S24", "method": "A stack is periodic, with one perfect trigonal prismatic sheet of 12 formula units between the two faces of a film of the insulator. The film was melted and quenched alone by the learned potential PET-MAD, with every mass set to 25 u, and four hydrogens on each face, which extra anions balance (two H₂O in an oxide). Restraints kept it within 21 Å, the anions apart, and each hydrogen on an anion near its face. That potential, with D3's dispersion, laid the sheet on the film and set the stack's height. Then r²SCAN+rVV10 relaxed its atoms for up to about eight steps at Γ, and r²SCAN at one other k-point lined up the sheet and the film's middle by the potentials at their atoms. The insulator's edges are medians over 6 cells of the glass alone, which PET-MAD quenched and r²SCAN relaxed. They are from PBE0 with 1/ε∞ of exact exchange, in one snapshot of PET-MAD's zero-point and 300 K vibrations. The sheet is cut from the 2H crystal, as r²SCAN+rVV10 relaxes that. Its edges are the free sheet's in HSE06, each moved as spin–orbit coupling moves r²SCAN's. The code is our DFT code, but for the crystal, the spin–orbit shifts and the glass's ε∞, which are VASP's.", "check_against_measurements": {"summary": "This method failed its check, against 20 barriers for holes by photoemission on MoS₂ and WS₂ of one or more layers. A change of insulator was 1.31 eV off (root mean square), where 0.5 was allowed and predicting no change gives 1.28. The values were 1.0 eV off, and the worst, one each of TiO₂ and ZnO, 2.5 eV. Three changes of channel on silica were 0.95 eV off, against 0.57. Six conduction edges by internal photoemission were from 0.4 eV too low to 1.4 eV too high. These figures are from before hydrogen was tethered to the anions in the melt. The channel's gap, which the barrier for electrons subtracts, is unchecked, as are the density, the permittivity and the bonds.", "properties": {}}, "caveats": ["The barriers rest on the dipoles of the film's faces, which the potential and the assumed amount of hydrogen set, and the standard errors leave that out. The potential feels no long-range field, and nothing keeps a film unpolarised. So a stack's barriers are for the film's middle, between faces whose own can differ by 2 eV. An insulator that is grown on a sheet may meet it quite differently, and its screening of the sheet's gap isn't included.", "A stack has a gap if r²SCAN gives it over 0.3 eV at its one k-point. The others are averaged in, and the mean is unsound if they are the majority.", "By our own rule, a cell is partly crystallised if its cations' strongest Bragg peak is over half a perfect crystal's. Glassy ones have 0.15 to 0.4 of it, and some lie between.", "The hybrid's gaps of these glasses can miss those of real films by about 2 eV either way. Silica's is 9.9 eV against a measured 8.9 (Afanas'ev and Stesmans, 2000).", "The quick quench leaves defects in some films, such as molecules of water, or silicon with under four anions."], "this_stack": {"electron_barrier_ev": 2.639, "hole_barrier_ev": 1.268, "r2scan_gap_at_one_k_point_ev": 1.849}, "mean_of_all_stacks": {"electron_barrier_ev": 2.588, "hole_barrier_ev": 1.318, "percent_with_a_gap": 100.0}, "partly_crystallised": false, "strongest_bragg_peak_of_the_cations": 0.232, "closest_pair_across_without_hydrogen": {"atoms": "S–O", "angstrom": 2.83}, "hydrogens_on_no_anion": 0, "oxygens_with_two_or_more_hydrogens": 0, "quench_ps": 15.0, "structure_from_learned_potential": {"lattice_angstrom": [[10.97, 0.0, 0.0], [-5.485, 9.5, 0.0], [0.0, 0.0, 23.756]], "sites_fractional": [["W", 0.1637, 0.6994, 0.0656], ["S", 0.827, 0.3652, 0.9987], ["S", 0.8298, 0.3675, 0.13], ["W", 0.3291, 0.0347, 0.0675], ["S", 0.9966, 0.7007, 0.9998], ["S", 0.9946, 0.6971, 0.129], ["W", 0.1636, 0.201, 0.0645], ["S", 0.8281, 0.8656, 0.9999], ["S", 0.8301, 0.8677, 0.1317], ["W", 0.3288, 0.5332, 0.0657], ["S", 0.9951, 0.199, 0.9987], ["S", 0.997, 0.2005, 0.1293], ["W", 0.4964, 0.8672, 0.0678], ["S", 0.1634, 0.5342, 0.9987], ["S", 0.1609, 0.5318, 0.1309], ["W", 0.4956, 0.3667, 0.0658], ["S", 0.1639, 0.0333, 0.9998], ["S", 0.1611, 0.0356, 0.1315], ["W", 0.6625, 0.7007, 0.0667], ["S", 0.3316, 0.3686, 0.9992], ["S", 0.3288, 0.3667, 0.1312], ["W", 0.8288, 0.033, 0.0653], ["S", 0.496, 0.702, 0.0016], ["S", 0.4953, 0.6989, 0.1328], ["W", 0.6613, 0.1999, 0.0656], ["S", 0.3321, 0.8702, 0.0028], ["S", 0.327, 0.8658, 0.1331], ["W", 0.8278, 0.5321, 0.0646], ["S", 0.494, 0.199, 0.0007], ["S", 0.4971, 0.2025, 0.1326], ["W", 0.996, 0.8679, 0.0653], ["S", 0.6617, 0.5341, 0.0008], ["S", 0.6636, 0.5336, 0.1314], ["W", 0.9961, 0.3668, 0.064], ["S", 0.6605, 0.0321, 0.0006], ["S", 0.6647, 0.0366, 0.1321], ["Mg", 0.3431, 0.9954, 0.3157], ["O", 0.3131, 0.2942, 0.8433], ["Mg", 0.1083, 0.0268, 0.2764], ["Mg", 0.6138, 0.778, 0.8249], ["O", 0.6664, 0.6086, 0.568], ["Hf", 0.8631, 0.4282, 0.3733], ["Hf", 0.9601, 0.8127, 0.3975], ["O", 0.6555, 0.3657, 0.3612], ["O", 0.0981, 0.6731, 0.6329], ["Hf", 0.0214, 0.6305, 0.5012], ["O", 0.4346, 0.5706, 0.806], ["Mg", 0.0773, 0.2902, 0.5748], ["O", 0.7169, 0.9766, 0.2664], ["O", 0.9019, 0.4435, 0.4544], ["O", 0.8482, 0.2462, 0.3441], ["Hf", 0.3982, 0.6961, 0.4973], ["O", 0.0446, 0.8439, 0.24], ["Mg", 0.9154, 0.7258, 0.817], ["Mg", 0.5136, 0.9023, 0.2921], ["Mg", 0.5011, 0.8311, 0.6488], ["O", 0.5609, 0.5644, 0.3967], ["O", 0.3678, 0.0482, 0.8423], ["Mg", 0.2287, 0.3981, 0.8104], ["Hf", 0.456, 0.5357, 0.6038], ["O", 0.4136, 0.5086, 0.5058], ["O", 0.4252, 0.3395, 0.6045], ["Mg", 0.7426, 0.3937, 0.8513], ["O", 0.5429, 0.1003, 0.282], ["O", 0.7364, 0.4683, 0.6699], ["Mg", 0.6947, 0.5748, 0.3362], ["O", 0.9223, 0.5777, 0.8672], ["O", 0.6011, 0.9211, 0.3654], ["Mg", 0.6425, 0.4149, 0.59], ["O", 0.2437, 0.7605, 0.8846], ["O", 0.6366, 0.1779, 0.4673], ["Mg", 0.2197, 0.0968, 0.8223], ["O", 0.4459, 0.7153, 0.5799], ["O", 0.3098, 0.1511, 0.2973], ["O", 0.2106, 0.0181, 0.6424], ["Mg", 0.8166, 0.0068, 0.3494], ["O", 0.2178, 0.6506, 0.7929], ["O", 0.6035, 0.6513, 0.8894], ["Mg", 0.1054, 0.0401, 0.5753], ["O", 0.1162, 0.7438, 0.4292], ["O", 0.234, 0.3742, 0.7255], ["O", 0.2717, 0.8957, 0.7355], ["O", 0.8625, 0.4957, 0.5561], ["O", 0.2993, 0.8023, 0.3076], ["O", 0.989, 0.7056, 0.7448], ["O", 0.5205, 0.8789, 0.7882], ["O", 0.9068, 0.2983, 0.6102], ["Hf", 0.5023, 0.0551, 0.5413], ["O", 0.3545, 0.6373, 0.4132], ["O", 0.8944, 0.9389, 0.5653], ["Mg", 0.7438, 0.665, 0.7113], ["O", 0.5468, 0.6129, 0.6774], ["O", 0.9623, 0.2526, 0.5053], ["Mg", 0.5408, 0.0137, 0.4165], ["O", 0.0286, 0.9308, 0.8297], ["Mg", 0.9136, 0.4784, 0.6372], ["Mg", 0.7154, 0.1361, 0.6319], ["Hf", 0.2554, 0.2268, 0.6831], ["O", 0.3892, 0.0572, 0.3976], ["O", 0.0981, 0.0032, 0.4371], ["O", 0.5726, 0.3814, 0.4953], ["O", 0.8573, 0.0219, 0.4352], ["O", 0.2441, 0.4459, 0.6113], ["O", 0.6965, 0.0597, 0.5503], ["Hf", 0.6429, 0.3229, 0.731], ["O", 0.3249, 0.687, 0.6846], ["Mg", 0.2238, 0.6794, 0.3743], ["O", 0.0611, 0.5183, 0.3356], ["O", 0.6503, 0.4624, 0.7901], ["Mg", 0.5157, 0.2694, 0.292], ["O", 0.7634, 0.7586, 0.7857], ["O", 0.7835, 0.0044, 0.8224], ["Mg", 0.8688, 0.7557, 0.555], ["Mg", 0.5262, 0.2605, 0.4271], ["Mg", 0.0322, 0.3019, 0.69], ["O", 0.4207, 0.8904, 0.4819], ["Mg", 0.8712, 0.9891, 0.6441], ["Mg", 0.8909, 0.223, 0.8136], ["O", 0.0583, 0.3742, 0.8453], ["O", 0.9007, 0.8691, 0.6938], ["Hf", 0.6256, 0.5771, 0.4825], ["Mg", 0.6849, 0.042, 0.7475], ["O", 0.3412, 0.0837, 0.5226], ["Hf", 0.0641, 0.3247, 0.3173], ["O", 0.792, 0.8025, 0.3588], ["O", 0.0735, 0.8189, 0.5405], ["O", 0.1229, 0.3334, 0.4035], ["O", 0.2771, 0.4311, 0.3136], ["Mg", 0.2465, 0.9435, 0.462], ["O", 0.1169, 0.9069, 0.3402], ["Mg", 0.2358, 0.6162, 0.6089], ["Hf", 0.5102, 0.4525, 0.8488], ["O", 0.0196, 0.1211, 0.3177], ["Hf", 0.3439, 0.8613, 0.8085], ["O", 0.6127, 0.7705, 0.479], ["Hf", 0.8063, 0.2873, 0.5237], ["O", 0.908, 0.1457, 0.7381], ["Hf", 0.1299, 0.6517, 0.7193], ["Hf", 0.341, 0.4491, 0.3911], ["O", 0.1907, 0.6203, 0.5249], ["Mg", 0.7453, 0.1716, 0.2701], ["O", 0.5869, 0.467, 0.2712], ["O", 0.5914, 0.3672, 0.8976], ["Mg", 0.2082, 0.8619, 0.6011], ["Hf", 0.0505, 0.167, 0.4554], ["O", 0.8458, 0.6886, 0.4704], ["O", 0.1427, 0.0904, 0.7447], ["O", 0.9976, 0.4534, 0.708], ["Mg", 0.4017, 0.0499, 0.6815], ["O", 0.6356, 0.2366, 0.5824], ["O", 0.7385, 0.2651, 0.7948], ["O", 0.4135, 0.9422, 0.6127], ["Mg", 0.0935, 0.9028, 0.7103], ["O", 0.3396, 0.279, 0.423], ["Mg", 0.3903, 0.5806, 0.7285], ["O", 0.6909, 0.9627, 0.6681], ["Mg", 0.0776, 0.731, 0.2957], ["Mg", 0.3649, 0.2811, 0.519], ["O", 0.0699, 0.1655, 0.6383], ["O", 0.9449, 0.3004, 0.2438], ["Mg", 0.2405, 0.1095, 0.3762], ["Mg", 0.7664, 0.954, 0.5104], ["Hf", 0.9123, 0.9689, 0.7739], ["O", 0.4342, 0.2355, 0.715], ["Mg", 0.1047, 0.5635, 0.8604], ["O", 0.8957, 0.6259, 0.3471], ["O", 0.6063, 0.1371, 0.6986], ["O", 0.1624, 0.2012, 0.5265], ["Mg", 0.6128, 0.7684, 0.3963], ["H", 0.7549, 0.9541, 0.2341], ["H", 0.018, 0.8189, 0.2015], ["H", 0.5398, 0.492, 0.2435], ["H", 0.9786, 0.3087, 0.2057], ["H", 0.9229, 0.6054, 0.906], ["H", 0.6658, 0.6726, 0.9208], ["H", 0.2604, 0.8128, 0.919], ["H", 0.4413, 0.1226, 0.8645]]}, "structure_after_r2scan": {"lattice_angstrom": [[10.97, 0.0, 0.0], [-5.485, 9.5, 0.0], [0.0, 0.0, 23.756]], "sites_fractional": [["W", 0.0868, 0.6922, 0.0647], ["S", 0.7531, 0.3579, 0.9982], ["S", 0.7533, 0.3571, 0.1308], ["W", 0.254, 0.0272, 0.0657], ["S", 0.9188, 0.6911, 0.9986], ["S", 0.9179, 0.6902, 0.1292], ["W", 0.0866, 0.1924, 0.0634], ["S", 0.7529, 0.8579, 0.9984], ["S", 0.754, 0.8596, 0.1303], ["W", 0.2545, 0.5258, 0.0643], ["S", 0.9196, 0.1921, 0.9971], ["S", 0.9192, 0.1898, 0.1292], ["W", 0.4204, 0.8585, 0.0648], ["S", 0.0873, 0.5258, 0.9983], ["S", 0.0873, 0.5253, 0.1301], ["W", 0.4195, 0.3581, 0.065], ["S", 0.088, 0.0257, 0.9981], ["S", 0.0861, 0.0277, 0.1305], ["W", 0.5863, 0.6913, 0.0651], ["S", 0.2546, 0.3596, 0.9978], ["S", 0.2518, 0.358, 0.1305], ["W", 0.7531, 0.0253, 0.0635], ["S", 0.4214, 0.6923, 0.9983], ["S", 0.42, 0.6919, 0.131], ["W", 0.5865, 0.1919, 0.0644], ["S", 0.2537, 0.8618, 0.0005], ["S", 0.2541, 0.8588, 0.1311], ["W", 0.7515, 0.5228, 0.0646], ["S", 0.4198, 0.1924, 0.9985], ["S", 0.4214, 0.1929, 0.1315], ["W", 0.9204, 0.8596, 0.0643], ["S", 0.5854, 0.5234, 0.9997], ["S", 0.586, 0.5245, 0.1311], ["W", 0.9197, 0.3577, 0.0642], ["S", 0.5854, 0.0249, 0.9978], ["S", 0.5876, 0.0254, 0.1303], ["Mg", 0.3611, 0.9977, 0.316], ["O", 0.3316, 0.2945, 0.8452], ["Mg", 0.128, 0.0286, 0.2767], ["Mg", 0.6345, 0.7841, 0.8245], ["O", 0.6847, 0.6102, 0.5684], ["Hf", 0.8855, 0.4293, 0.3742], ["Hf", 0.9822, 0.8177, 0.3978], ["O", 0.6786, 0.3685, 0.3618], ["O", 0.1162, 0.675, 0.6336], ["Hf", 0.0416, 0.6332, 0.5016], ["O", 0.4491, 0.5711, 0.8073], ["Mg", 0.0958, 0.2904, 0.5744], ["O", 0.7351, 0.9867, 0.264], ["O", 0.9227, 0.4458, 0.455], ["O", 0.8704, 0.2446, 0.3467], ["Hf", 0.4165, 0.6961, 0.4977], ["O", 0.0723, 0.8463, 0.238], ["Mg", 0.9345, 0.7281, 0.8171], ["Mg", 0.5342, 0.9069, 0.2932], ["Mg", 0.5198, 0.8309, 0.6496], ["O", 0.5844, 0.5724, 0.3963], ["O", 0.3807, 0.04, 0.8442], ["Mg", 0.2429, 0.395, 0.8108], ["Hf", 0.4737, 0.5357, 0.6039], ["O", 0.433, 0.5085, 0.506], ["O", 0.4417, 0.3385, 0.6054], ["Mg", 0.7554, 0.397, 0.8526], ["O", 0.5628, 0.1053, 0.2826], ["O", 0.7531, 0.4692, 0.6708], ["Mg", 0.7201, 0.5801, 0.3361], ["O", 0.9392, 0.5788, 0.8678], ["O", 0.6222, 0.9219, 0.3656], ["Mg", 0.6601, 0.4159, 0.5903], ["O", 0.2669, 0.7559, 0.8857], ["O", 0.6569, 0.1787, 0.4677], ["Mg", 0.2399, 0.0969, 0.8221], ["O", 0.4636, 0.7151, 0.5806], ["O", 0.3301, 0.1558, 0.2976], ["O", 0.2304, 0.0191, 0.6429], ["Mg", 0.8387, 0.0149, 0.3468], ["O", 0.2338, 0.647, 0.7928], ["O", 0.6188, 0.6602, 0.8902], ["Mg", 0.1277, 0.0401, 0.5738], ["O", 0.1359, 0.7473, 0.4296], ["O", 0.2523, 0.3738, 0.726], ["O", 0.2898, 0.8955, 0.7363], ["O", 0.8821, 0.4996, 0.5566], ["O", 0.3205, 0.8048, 0.3078], ["O", 0.0081, 0.7075, 0.7459], ["O", 0.5376, 0.8775, 0.7863], ["O", 0.9262, 0.3001, 0.61], ["Hf", 0.5216, 0.0558, 0.5422], ["O", 0.3617, 0.6297, 0.4159], ["O", 0.9152, 0.9405, 0.5644], ["Mg", 0.7609, 0.6671, 0.7107], ["O", 0.5631, 0.6126, 0.678], ["O", 0.9753, 0.2474, 0.5047], ["Mg", 0.5609, 0.0142, 0.4171], ["O", 0.0465, 0.9326, 0.8316], ["Mg", 0.9307, 0.4793, 0.6372], ["Mg", 0.7347, 0.1377, 0.6322], ["Hf", 0.2745, 0.2273, 0.6827], ["O", 0.4109, 0.059, 0.3977], ["O", 0.1222, 0.0079, 0.4369], ["O", 0.5955, 0.3837, 0.4968], ["O", 0.8732, 0.0103, 0.4342], ["O", 0.2615, 0.4462, 0.6113], ["O", 0.7142, 0.0597, 0.5512], ["Hf", 0.6603, 0.3235, 0.7318], ["O", 0.3415, 0.6872, 0.6853], ["Mg", 0.244, 0.6834, 0.3755], ["O", 0.0835, 0.519, 0.3375], ["O", 0.6617, 0.4593, 0.7919], ["Mg", 0.5368, 0.2742, 0.2942], ["O", 0.7816, 0.7592, 0.7861], ["O", 0.7999, 0.0043, 0.8228], ["Mg", 0.8873, 0.7559, 0.5552], ["Mg", 0.5502, 0.2633, 0.4281], ["Mg", 0.0513, 0.3033, 0.6896], ["O", 0.4396, 0.8909, 0.4821], ["Mg", 0.8913, 0.9898, 0.6431], ["Mg", 0.9063, 0.2242, 0.8145], ["O", 0.075, 0.3728, 0.8479], ["O", 0.9196, 0.8712, 0.6943], ["Hf", 0.6442, 0.5776, 0.4829], ["Mg", 0.7039, 0.041, 0.7469], ["O", 0.3596, 0.084, 0.5236], ["Hf", 0.088, 0.3293, 0.317], ["O", 0.8189, 0.8071, 0.3548], ["O", 0.0925, 0.8209, 0.5409], ["O", 0.1428, 0.3233, 0.4018], ["O", 0.2998, 0.4352, 0.314], ["Mg", 0.269, 0.9453, 0.4623], ["O", 0.1393, 0.911, 0.3398], ["Mg", 0.2544, 0.6171, 0.6094], ["Hf", 0.5258, 0.4582, 0.8492], ["O", 0.0344, 0.1243, 0.3108], ["Hf", 0.3613, 0.8567, 0.8076], ["O", 0.6307, 0.7711, 0.4805], ["Hf", 0.8242, 0.2899, 0.524], ["O", 0.9289, 0.1494, 0.7395], ["Hf", 0.1453, 0.6499, 0.7193], ["Hf", 0.3636, 0.4527, 0.3918], ["O", 0.209, 0.6228, 0.5261], ["Mg", 0.7655, 0.1808, 0.2728], ["O", 0.6232, 0.4716, 0.2687], ["O", 0.6145, 0.386, 0.9029], ["Mg", 0.2285, 0.8632, 0.6012], ["Hf", 0.0639, 0.1628, 0.4562], ["O", 0.8641, 0.6926, 0.4697], ["O", 0.1609, 0.0905, 0.7452], ["O", 0.0125, 0.4518, 0.7085], ["Mg", 0.4208, 0.0502, 0.6825], ["O", 0.6546, 0.2382, 0.5828], ["O", 0.7545, 0.268, 0.7974], ["O", 0.434, 0.9437, 0.6137], ["Mg", 0.1126, 0.9034, 0.7103], ["O", 0.3719, 0.2869, 0.4229], ["Mg", 0.4067, 0.5801, 0.729], ["O", 0.7114, 0.9638, 0.6682], ["Mg", 0.0992, 0.7334, 0.2965], ["Mg", 0.3851, 0.2827, 0.5187], ["O", 0.089, 0.1657, 0.6381], ["O", 0.9604, 0.3199, 0.2456], ["Mg", 0.2667, 0.1166, 0.3775], ["Mg", 0.7831, 0.9535, 0.5116], ["Hf", 0.9326, 0.9718, 0.7742], ["O", 0.452, 0.2349, 0.7164], ["Mg", 0.1192, 0.5627, 0.8599], ["O", 0.9199, 0.6284, 0.348], ["O", 0.6273, 0.1397, 0.6995], ["O", 0.1818, 0.2028, 0.5255], ["Mg", 0.6545, 0.7831, 0.3988], ["H", 0.7779, 0.9632, 0.2338], ["H", 0.0207, 0.8097, 0.2037], ["H", 0.5804, 0.498, 0.2396], ["H", 0.9954, 0.3738, 0.2116], ["H", 0.9337, 0.6055, 0.9062], ["H", 0.696, 0.6852, 0.9155], ["H", 0.2662, 0.8163, 0.9149], ["H", 0.4584, 0.1137, 0.8649]]}, "definitions": "The barrier for holes is the channel's valence edge less the insulator's, and that for electrons is the insulator's conduction edge less the channel's. By our own rule, the glass's valence edge passes over one filled level for every 20 anions, which in oxides usually puts it 0.2 to 0.7 eV under the highest, and with nitrogen can put it further. Its conduction edge passes over up to as many empty levels that are spread over fewer than ten atoms.", "run_times": ["r²SCAN and HSE06 on the channel in our DFT code, 2 runs (3 to 12 atoms): 22 to 28 s each on 16 vCPUs (AMD EPYC, Intel Xeon).", "melt, quench and vibrations of the glass with PET-MAD, 6 runs (115 atoms): 2,476 to 5,601 s each on 4 vCPUs (AMD EPYC).", "r²SCAN relaxation of the glass in our DFT code, 6 runs (115 atoms): 113 to 581 s each on 16 vCPUs (AMD EPYC, Intel Xeon).", "levels of the glass in our DFT code, once with HSE06 and twice with dielectric-dependent PBE0, 6 runs (115 atoms): 352 to 670 s each on 16 vCPUs (AMD EPYC, Intel Xeon).", "melt and quench of the film with PET-MAD, 16 runs (141 atoms): 2,370 to 2,700 s each on 4 vCPUs (AMD EPYC).", "relaxation of the sheet on the film with PET-MAD and D3, 16 runs (177 atoms): 477 to 722 s each on 4 vCPUs (AMD EPYC, Intel Xeon).", "r²SCAN+rVV10 relaxation of the stack in our DFT code, 16 runs (177 atoms): 84 to 195 s each on 16 vCPUs (AMD EPYC, Intel Xeon)."]}